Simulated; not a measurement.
{"formula": "AuGaBi3", "space_group": "Ima2", "property": "relaxed structure and formation energy", "method": {"name": "r²SCAN+rVV10", "program": "dft"}, "notes": ["A learned potential took the relaxation's first steps, and DFT finished it. No distortion of lower symmetry was looked for, except any that an order of spins or orbitals brings, so the crystal may be unstable against one.", "The values with spin–orbit coupling rest on a further run, with no atom moved. All the others leave it out.", "The hull is built from a list of measured and predicted phases of these elements, in the same method. Most of those were relaxed by a learned potential and then loosely by DFT, which in a few left the potential's cell as it was.", "In our tests the cohesive energies of 22 transition metals missed by 0.4 eV per atom on average, and a compound carries its elements' errors in proportion.", "Without spin–orbit coupling, which lowers free atoms of Tl, Pb, Bi and Po, the cohesive energy is too high.", "The states at the Fermi level are averaged over about 0.1 eV.", "A label such as Bi1 counts that element's sites, in the structure's order.", "The formation energy is relative to fcc Au, α-Ga and rhombohedral Bi.", "Our list of phases has no other structure of this formula, so none was compared."], "structure": {"cell": {"a": 11.748, "b": 6.994, "c": 6.781}, "sites": [["Au", "4b", 0.25, 0.0193, 0], ["Ga", "4b", 0.25, 0.1576, 0.3387], ["Bi", "4b", 0.25, 0.6306, 0.1175], ["Bi", "8c", 0.0139, 0.2203, 0.0548]], "relaxed_in": "r²SCAN+rVV10", "before_relaxation": {"source": "a calculated one from the Alexandria database", "space_group": "Ima2", "cell": {"a": 11.829, "b": 7.134, "c": 6.88}, "sites": [["Au", "4b", 0.25, 0.0133, 0], ["Ga", "4b", 0.25, 0.1661, 0.3324], ["Bi", "4b", 0.25, 0.6239, 0.1129], ["Bi", "8c", 0.0116, 0.2199, 0.0494]]}}, "values": {"formation_energy_eV_per_atom": 0.048, "energy_above_hull_meV_per_atom": 133, "cohesive_energy_eV_per_atom": 2.85, "band_gap_eV": 0.0, "states_at_fermi_level_per_eV_per_atom": 0.29, "unenhanced_sommerfeld_coefficient_mJ_per_K2_per_mol_of_atoms": 0.68, "density_g_per_cm3": 10.65, "volume_Å3_per_atom": 27.86, "magnetic_order": "none", "formation_energy_with_spin_orbit_eV_per_atom": 0.057, "band_gap_with_spin_orbit_eV": 0.0, "states_at_fermi_level_with_spin_orbit_per_eV_per_atom": 0.36, "dimensions_of_bonding": 3, "is_polar": true, "nearest_neighbours_Å": {"Au–Ga": 2.49, "Ga–Bi": 2.76, "Bi–Bi": 3.1}, "neighbours": {"Au": "2 Ga at 2.49 and 2.51 Å (93° apart) and 6 Bi (4 at 2.80 to 3.13 and 2 at 3.54 Å)", "Ga": "2 Au at 2.49 and 2.51 Å (139° apart) and 5 Bi (1 at 2.76, 2 at 3.25 and 2 at 3.41 Å)", "Bi1": "1 Ga at 2.76 Å, 2 Au at 2.80 and 2.83 Å and 2 Bi at 3.30 Å", "Bi2": "4 Bi (1 at 3.10, 1 at 3.30 and 2 at 3.42 Å), 2 Au at 3.13 and 3.54 Å and 2 Ga at 3.25 and 3.41 Å"}, "shortest_distances_of_other_pairs_Å": {"Ga–Ga": 3.63}, "lowest_mixture_of_other_formulas": [{"formula": "Bi", "share_of_atoms": 0.6}, {"formula": "AuGa", "space_group": "Pnma", "share_of_atoms": 0.4, "formation_energy_eV_per_atom": -0.214, "structure_is_from": "the Materials Project"}], "energy_above_that_mixture_meV_per_atom": 133}, "notes_on_the_results": {"notes": ["No moments survive from a start with parallel spins.", "Its electrons could fill whole bands, but these overlap the next by at least 1.59 eV."], "on_the_method": {"known_error": "On compounds with a large volume per atom in our tests, it missed measured formation enthalpies by 0.06 eV per atom and volumes by 1.7% on average. Its competing phases and elements may have used any of our builds. Put on one zero, their energies agreed within 0.13 meV per atom in nine of ten, but about one magnetic run in fifty ended in another state."}}, "run_times": {"relaxation_and_ground_state": ["The learned potential PET-MAD, first guess at the structure, which DFT may not use (10 atoms): 20 s on 4 vCPUs (AMD EPYC).", "r²SCAN+rVV10 single point, 2 runs (10 atoms): 15 s (128 k-points, light settings) and 17 s (32 k-points, spin-polarised) on 4 vCPUs (Intel Xeon).", "r²SCAN+rVV10 single point, 2 runs (10 atoms): 8 s (128 k-points, spin-polarised, light settings) and 13 s (300 k-points) on 16 vCPUs (AMD EPYC).", "r²SCAN+rVV10 relaxation (10 atoms, 128 k-points, 7 steps): 18 s on 16 vCPUs (AMD EPYC).", "r²SCAN+rVV10 single point with band energies (10 atoms, 180 k-points, bands at 141 k-points): 19 s on 16 vCPUs (AMD EPYC).", "r²SCAN+rVV10 single point with density of states (10 atoms, 75 k-points, 600-point k-mesh for the density of states): 15 s on 16 vCPUs (AMD EPYC).", "r²SCAN+rVV10+SOC single point with density of states (10 atoms, 75 k-points, 600-point k-mesh for the density of states): 48 s on 16 vCPUs (AMD EPYC).", "Together these used 36 vCPU-minutes."]}}